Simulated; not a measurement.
{"series": "infrared bands: on hydroxylated monoclinic HfO₂(-111), with 2.3 terminal OH and 2.3 bridging OH per nm²: a precursor of Si binds at O–H and loses NMe₂ as HNMe₂", "what_changes": "the rest of the precursor", "about": "These values are gathered from the members' own records, and the series may have further members that aren't given here. A pair of members is compared in the methods that have both. The methods disagree on it if two put it in opposite orders, each by more than any stated margin, and it's otherwise too close to tell if one is within that margin. Signs are counted likewise. A percentage is null where the mean size is within the margin. Agreement between methods doesn't show that they're right.", "quantities": [{"quantity": "the harmonic wavenumber of the mean C–H stretch of CH₃ on M, after the step, in cm⁻¹", "methods_and_checks": ["Plane-wave PAW DFT on slabs in VASP 6.6.1, with each method's force constants at its own minimum, for the atoms around the named group alone. In the quantity's name, M stands for an added group's central atom, A for one of the face's own atoms other than C, N, O or a chalcogen, and Hal for a halogen. A mean is over r²SCAN+rVV10's modes of that motion, by our code's assignment, whatever their phase or intensity, so neither it nor a highest mode need be where a member's band peaks. The other methods' modes are matched to those. Anharmonicity, which these values lack, lowers a stretch of H by about 4%, or more if it's hydrogen-bonded. Against 27 measured bands of groups on oxides and nitrides, mostly as powders or films, r²SCAN+rVV10's wavenumbers (with anharmonicity for stretches of H, and otherwise harmonic) are a median 1.5% off, or 27 cm⁻¹, with 11 too high. 25 are within 6%, and the worst is 9% off. Of 24 differences of 20 cm⁻¹ or more between like bands, 19 have the right sign, and their median error is 60%. 2 more measured bands couldn't be matched with a calculated one. 1 hadn't finished, and couldn't turn the verdict. That missed our marks, which were a median of 2.5%, nine in ten within 6%, four signs in five, and differences to 50%."], "members": [{"member": "SiMe₂(NMe₂)₂", "note": "Here it's the mean C–H stretch of CH₃ on Si.", "r²SCAN+rVV10": 3053.0, "rev-vdW-DF2": 2975.0, "PBEsol": 2985.0}, {"member": "SiMe₃(NMe₂)", "note": "Here it's the mean C–H stretch of CH₃ on Si.", "r²SCAN+rVV10": 3056.0, "rev-vdW-DF2": 2978.0, "PBEsol": 2997.0}], "agreement": {"margin": 10.0, "all methods": {"on_each_member's_sign": {"agree": 2, "disagree": 0}, "on_each_pair's_order": {"agree": 0, "disagree": 0, "too_close_to_tell": 1}}, "rev-vdW-DF2 against r²SCAN+rVV10": {"on_each_member's_sign": {"agree": 2, "disagree": 0}, "on_each_pair's_order": {"agree": 0, "disagree": 0, "too_close_to_tell": 1}, "mean_difference": -78.0, "mean_absolute_difference_as_percent_of_the_mean_size": 2.6, "mean_absolute_difference_in_changes_between_members_as_percent_of_their_mean_size": null}, "PBEsol against r²SCAN+rVV10": {"on_each_member's_sign": {"agree": 2, "disagree": 0}, "on_each_pair's_order": {"agree": 0, "disagree": 0, "too_close_to_tell": 1}, "mean_difference": -63.5, "mean_absolute_difference_as_percent_of_the_mean_size": 2.1, "mean_absolute_difference_in_changes_between_members_as_percent_of_their_mean_size": null}}}, {"quantity": "the harmonic wavenumber of the mean umbrella of CH₃ on M, after the step, in cm⁻¹", "methods_and_checks": ["Plane-wave PAW DFT on slabs in VASP 6.6.1, with each method's force constants at its own minimum, for the atoms around the named group alone. In the quantity's name, M stands for an added group's central atom, A for one of the face's own atoms other than C, N, O or a chalcogen, and Hal for a halogen. A mean is over r²SCAN+rVV10's modes of that motion, by our code's assignment, whatever their phase or intensity, so neither it nor a highest mode need be where a member's band peaks. The other methods' modes are matched to those. Anharmonicity, which these values lack, lowers a stretch of H by about 4%, or more if it's hydrogen-bonded. Against 27 measured bands of groups on oxides and nitrides, mostly as powders or films, r²SCAN+rVV10's wavenumbers (with anharmonicity for stretches of H, and otherwise harmonic) are a median 1.5% off, or 27 cm⁻¹, with 11 too high. 25 are within 6%, and the worst is 9% off. Of 24 differences of 20 cm⁻¹ or more between like bands, 19 have the right sign, and their median error is 60%. 2 more measured bands couldn't be matched with a calculated one. 1 hadn't finished, and couldn't turn the verdict. That missed our marks, which were a median of 2.5%, nine in ten within 6%, four signs in five, and differences to 50%."], "members": [{"member": "SiMe₂(NMe₂)₂", "note": "Here it's the mean umbrella of CH₃ on Si.", "r²SCAN+rVV10": 1261.0, "rev-vdW-DF2": 1233.0, "PBEsol": 1203.0}, {"member": "SiMe₃(NMe₂)", "note": "Here it's the mean umbrella of CH₃ on Si.", "r²SCAN+rVV10": 1265.0, "rev-vdW-DF2": 1238.0, "PBEsol": 1210.0}], "agreement": {"margin": 10.0, "all methods": {"on_each_member's_sign": {"agree": 2, "disagree": 0}, "on_each_pair's_order": {"agree": 0, "disagree": 0, "too_close_to_tell": 1}}, "rev-vdW-DF2 against r²SCAN+rVV10": {"on_each_member's_sign": {"agree": 2, "disagree": 0}, "on_each_pair's_order": {"agree": 0, "disagree": 0, "too_close_to_tell": 1}, "mean_difference": -27.5, "mean_absolute_difference_as_percent_of_the_mean_size": 2.2, "mean_absolute_difference_in_changes_between_members_as_percent_of_their_mean_size": null}, "PBEsol against r²SCAN+rVV10": {"on_each_member's_sign": {"agree": 2, "disagree": 0}, "on_each_pair's_order": {"agree": 0, "disagree": 0, "too_close_to_tell": 1}, "mean_difference": -56.5, "mean_absolute_difference_as_percent_of_the_mean_size": 4.5, "mean_absolute_difference_in_changes_between_members_as_percent_of_their_mean_size": null}}}]}